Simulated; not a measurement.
{"formula": "TaNb4W3", "space_group": "Pmna", "property": "plasma frequency and Fermi velocity", "method": {"name": "r²SCAN", "program": "The DFT code and BoltzTraP2 26.3.1", "known_error": "In our tests on 28 metals, its plasma frequencies missed the measured ones by 13% in the median and were mostly too high, most of all in the magnets Fe and FeSn, at 1.7 and 2.6 times the measured."}, "notes": ["BoltzTraP2 interpolated the bands from 855 irreducible k-points. The sums over the Fermi surface are at 300 K, without spin–orbit coupling. The plasma frequency is Drude's, unscreened. All electrons are taken to have one mean free path λ, which isn't calculated. Correlations that make electrons heavier are left out."], "values": {"plasma_frequency_eV": 7.36, "rms_fermi_velocity_1e5_m_per_s": 6.14, "resistivity_times_mean_free_path_1e-16_ohm_m2": 6.13, "lowest_plasma_frequency_eV": 7.35, "highest_plasma_frequency_eV": 7.38, "resistivity_times_mean_free_path_along_best_axis_1e-16_ohm_m2": 6.06, "resistivity_times_mean_free_path_along_worst_axis_1e-16_ohm_m2": 6.19}, "structure": {"cell": {"a": 6.462, "b": 6.49, "c": 6.503}, "sites": [["Ta", "2a", 0, 0, 0], ["Nb", "2b", 0.5, 0, 0], ["Nb", "2c", 0.5, 0.5, 0], ["Nb", "4g", 0.25, 0.2547, 0.25], ["W", "2d", 0, 0.5, 0], ["W", "4g", 0.25, 0.7468, 0.25]], "relaxed_in": "r²SCAN", "starting_structure": "a calculated one from the Alexandria database"}, "ground_state": {"method": "r²SCAN", "program": "dft", "energy_above_hull_meV_per_atom": 28, "magnetic_order": "none"}, "notes_on_the_results": {"notes": ["The plasma frequency is 7.38 eV along c, 7.36 along a and 7.35 along b, with a root mean square of 7.36. On their own k-mesh, these sums have 0.94 states per eV and atom at the Fermi level.", "The resistivity times λ is 6.06 × 10⁻¹⁶ Ω m² along c, 6.16 along b and 6.19 along a, with a harmonic mean of 6.13."]}, "run_times": {"this_property": ["r²SCAN single point with band energies, 7 runs (16 atoms, 200 k-points): from 20 s (bands at 54 k-points) to 62 s (bands at 855 k-points) on 16 vCPUs (Intel Xeon), summing to 4.5 min.", "BoltzTraP2, band interpolation and Boltzmann transport, 4 runs (16 atoms, 16 bands): from 7 s (54 irreducible k-points) to 11 s (855 irreducible k-points) on 4 vCPUs (AMD EPYC), summing to 35 s.", "Together these used 74 vCPU-minutes."]}}